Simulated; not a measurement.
{"series": "C in place of P at the dislocations of BP", "what_changes": "the dislocation", "about": "These values are gathered from the members' own records, and the series may have further members that aren't given here. A pair of members is compared in the methods that have both. The methods disagree on it if two put it in opposite orders, each by more than any stated margin, and it's otherwise too close to tell if one is within that margin. Signs are counted likewise. A percentage is null where the mean size is within the margin. Agreement between methods doesn't show that they're right.", "quantities": [{"quantity": "the binding energy at the best place found, with the Fermi level at mid-gap unless a note says otherwise, in eV (positive for attraction)", "methods_and_checks": ["Plane-wave PAW DFT, on periodic arrays of dislocations 1 to 4 nm apart. r²SCAN relaxed the structures, and the other methods are single points. This kind of calculation missed its small check against measurements. In Si, r²SCAN binds neutral O 44% and neutral B 90% more strongly than measured, and neutral Au 53% more weakly, though measurements average over sites. A weaker check of sites, mostly against images of nitride alloys, passed with 9 of 10: in eight cases in GaN, AlN and diamond (four from one experiment) r²SCAN puts the solute on the observed side of the core, as its size alone would, and in GaN it picks the dislocation that gathers more Al, but not the one that gathers more Mg. Binding energies in other hosts, and the charge levels, are unchecked."], "members": [{"member": "30° Shockley partial (B core)", "note": "Its charge is −1 at the core and −1 in the perfect crystal. Its record lists doubts.", "r²SCAN": 0.27, "HSE06": 0.27, "dielectric-dependent r²SCAN hybrid": 0.27}, {"member": "30° Shockley partial (P core)", "note": "Its charge is −1 at the core and −1 in the perfect crystal. Its record lists doubts.", "r²SCAN": 0.78, "HSE06": 0.81, "dielectric-dependent r²SCAN hybrid": 0.8}], "agreement": {"margin": 0.03, "all methods": {"on_each_member's_sign": {"agree": 2, "disagree": 0}, "on_each_pair's_order": {"agree": 1, "disagree": 0}}, "HSE06 against r²SCAN": {"on_each_member's_sign": {"agree": 2, "disagree": 0}, "on_each_pair's_order": {"agree": 1, "disagree": 0}, "mean_difference": 0.015, "mean_absolute_difference_as_percent_of_the_mean_size": 2.9, "mean_absolute_difference_in_changes_between_members_as_percent_of_their_mean_size": 5.9}, "dielectric-dependent r²SCAN hybrid against r²SCAN": {"on_each_member's_sign": {"agree": 2, "disagree": 0}, "on_each_pair's_order": {"agree": 1, "disagree": 0}, "mean_difference": 0.01, "mean_absolute_difference_as_percent_of_the_mean_size": 1.9, "mean_absolute_difference_in_changes_between_members_as_percent_of_their_mean_size": 3.9}}}]}